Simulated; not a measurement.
{"formula": "In2S3", "space_group": "R-3c", "property": "point defect", "of": {"defect": "O on S's site"}, "method": {"name": "HSE06 supercell at one k-point, with the atoms held where r²SCAN left them after a search in PBEsol, and corrected for its size", "program": "VASP 6.6.1, with our DFT code for the band gap and the permittivities, and pydefect 0.10.1 for the correction", "known_error": "This sort of defect wasn't checked systematically, but donors' levels deeper than 0.1 eV were 0.3 eV from measured ones on average, and anion vacancies' 0.5 eV."}, "notes": ["Charges from +4 to −2 were calculated, in a supercell of 50 atoms whose images lie 9.6 Å apart. There, at one mean-value k-point, away from Γ, VASP relaxed 21 defect structures with PBEsol, and then, with r²SCAN, the best at each charge that the defect held. A relaxation stops, often at its first step in the second functional, once it is predicted to gain under 4 meV more in the first or 8 meV in the second, and that gain is counted. One that runs out of steps may have up to 50 meV left. The size correction (after Kumagai and Oba) uses a static permittivity of 17 to 22 by axis.", "No charge more positive than +4 was calculated, though it may reach one, so a level may be missing. An electron that might trap itself beside it wasn't sought. Only the nearest neighbours are listed, so longer bonds may be left out.", "The remaining notes are on the crystal's structure and ground state.", "The measured crystal that matches it was made under high pressure, and may be only metastable at normal pressure.", "A real form can lie above another if it is made at high pressure or temperature. DFT can also misrank two forms, as r²SCAN puts rutile above anatase, and hcp Co above bcc."], "caution": "Some of these results are doubtful; see the notes after them.", "structure": {"cell": {"a": 6.6, "c": 17.729}, "sites": [["In", "12c", 0, 0, 0.1456], ["S", "18e", 0.2996, 0, 0.25]], "relaxed_in": "r²SCAN", "starting_structure": "a measured one from the Crystallography Open Database"}, "values": {"host_band_gap_eV": 1.39, "stable_charges": [4, 0], "further_charges_may_be_stable": true, "transition_levels": [{"charges": "+4/0", "above_valence_band_eV": 0.52, "below_conduction_band_eV": 0.87}]}, "ground_state": {"method": "r²SCAN", "program": "our DFT code", "energy_above_hull_meV_per_atom": 21, "magnetic_order": "none"}, "notes_on_the_results": {"notes": ["VASP then ran HSE06 on four of the defect's structures and on the perfect cell, with the atoms held. Those are the states that were stable in r²SCAN or might become so, and the hybrid hasn't tested any other charge. The valence-band top is the perfect cell's highest level, moved by r²SCAN's step from its k-point to the true top, and the gap of 1.4 eV is HSE06's by our DFT code.", "As the Fermi level rises through the gap, the defect's charge goes from +4 to 0. (+4/0) lies 0.52 eV above the valence-band top and 0.87 eV below the conduction-band bottom. It takes more than one electron at once (negative U), and there the charge +3 lies 0.80 eV higher by a hydrogen-like estimate, +2 lies 0.27 eV higher and +1 lies 0.55 eV higher. No negative state was found to be stable in the gap.", "Counting from the valence-band top, the study from r²SCAN's energies, in the same gap, has (+4/0) at 0.38 eV.", "At a charge of 0, it has 4 In at 2.21 to 2.53 Å, where S had 4 In at 2.57 to 2.71 Å. At a charge of +4, it has 1 S at 1.63 Å and 2 In at 2.50 to 2.54 Å, where S had 4 In at 2.57 to 2.71 Å (of which 2 In are now 3.12 to 3.98 Å away), and lies 1.1 Å off the site, and one S atom has moved 1.2 Å towards the defect's site.", "At a charge of +4, HSE06 leaves a force of 1.2 eV/Å, net of any in the perfect cell, on an atom, so that state might gain up to some tenths of an eV by relaxing.", "The remaining notes are on the crystal's structure and ground state.", "The crystal lies 21 meV per atom above another structure of this formula, a measured one (COD 4000813) in space group I4_1/amd.", "At its size, the gap in r²SCAN is typically 20 to 40% too narrow, by our tests, and can be under half the real one."]}, "run_times": {"this_property": ["Our DFT code, r²SCAN single point (10 atoms, 50 k-points): 3 s on 4 vCPUs (AMD EPYC 9R45).", "Our DFT code, HSE06 single point with band energies (10 atoms, 4×4×4 k-mesh, bands at 2 k-points): 26 s on 16 vCPUs (AMD EPYC).", "Our DFT code, r²SCAN single point with band energies (10 atoms, 108 k-points, bands at 4 k-points): 4 s on 4 vCPUs (AMD EPYC 9R45).", "Our DFT code, r²SCAN DFPT Γ-point phonons, permittivity and Born charges with their ground state (10 atoms, 100 k-points, 8×8×8 k-mesh for the density and further k-points of its own for the field's response): 2.5 min on 4 vCPUs (Intel Xeon 6975P-C).", "pydefect, finite-size charge corrections, 27 runs: 2 to 3 s each on 4 vCPUs, summing to 64 s.", "Its runs, timed or not, include those on the perfect crystal, and the semilocal search for the defect's structures."]}}